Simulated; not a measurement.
{"material": "amorphous Ge₂₄Ga₁₂Se₆₄", "nominal_atomic_percent": {"Ga": 12.0, "Ge": 24.0, "Se": 64.0}, "how_its_cells_were_made": "A learned potential (a NEP) cooled 6 melts of about 100 atoms (starting temperature 1200 K) at 0.7 K/ps, under 0.3 GPa, and another, PET-MAD, annealed them. VASP, in r²SCAN+rVV10 without spin, then relaxed each glass's atoms and volume at 0 K. The melts were cooled under a load, which was chosen to bring six trial glasses near their measured densities. So fast a quench leaves more disorder than a real glass has, and the composition may really crystallise or unmix.", "cell": "Number 6 of 6. One cell's values scatter about the glass's.", "atoms_in_the_cell": {"Ga": 12, "Ge": 24, "Se": 64}, "structure": {"method": "A learned potential's quench, last relaxed in r²SCAN+rVV10 by our DFT code.", "cubic_cell_side_angstrom": 14.123, "positions_angstrom": {"Ga": [[1.91, 6.27, 4.5], [4.63, 6.42, 8.46], [6.1, 12.49, 8.54], [1.86, 0.59, 11.96], [9.27, 11.4, 10.33], [10.12, 7.88, 3.8], [2.66, 1.88, 4.48], [12.2, 5.47, 9.03], [8.27, 5.97, 8.92], [7.06, 6.62, 2.23], [4.74, 9.26, 1.41], [7.01, 9.47, 8.84]], "Ge": [[13.57, 7.68, 12.62], [13.7, 0.22, 5.61], [6.29, 3.95, 10.99], [8.29, 0.59, 10.8], [5.52, 12.91, 12.51], [3.12, 12.0, 14.01], [10.38, 3.08, 8.92], [10.79, 11.07, 1.66], [10.55, 8.56, 10.38], [8.29, 12.67, 2.41], [13.76, 3.36, 3.55], [13.37, 0.33, 13.97], [10.67, 10.8, 5.27], [3.32, 3.05, 10.04], [13.95, 10.28, 14.02], [7.41, 2.15, 2.5], [13.72, 11.29, 6.61], [5.96, 13.98, 4.79], [12.84, 1.76, 11.44], [1.44, 6.14, 10.15], [2.51, 9.21, 6.0], [4.92, 4.46, 3.64], [2.98, 12.61, 5.77], [10.5, 4.96, 2.62]], "Se": [[13.81, 7.26, 9.04], [1.22, 11.62, 1.24], [8.41, 3.86, 7.89], [7.14, 11.99, 4.38], [3.52, 7.24, 10.39], [12.17, 3.63, 7.49], [1.06, 8.54, 4.3], [5.31, 2.98, 1.79], [4.92, 10.51, 9.09], [11.85, 9.64, 3.24], [12.25, 1.65, 4.37], [6.11, 8.58, 3.14], [9.54, 2.94, 1.78], [5.37, 7.91, 13.4], [11.18, 4.24, 10.87], [8.27, 9.19, 10.98], [7.26, 0.21, 1.1], [0.22, 4.79, 5.32], [12.66, 4.46, 1.69], [2.91, 6.92, 6.74], [6.01, 0.18, 10.21], [5.26, 3.81, 8.74], [10.58, 13.2, 2.72], [3.87, 14.01, 3.61], [1.45, 2.31, 2.48], [4.12, 3.42, 5.55], [10.68, 5.76, 4.8], [7.07, 5.24, 4.2], [10.0, 0.73, 9.14], [5.03, 13.99, 6.98], [13.96, 13.41, 11.69], [12.31, 9.46, 6.6], [3.65, 11.28, 11.84], [7.36, 6.04, 11.14], [8.29, 11.52, 8.07], [8.91, 12.87, 12.14], [11.2, 7.42, 12.35], [3.55, 0.24, 13.68], [10.35, 7.16, 8.42], [2.76, 0.79, 9.76], [0.61, 2.4, 13.0], [7.5, 1.64, 4.79], [5.96, 5.81, 0.25], [13.73, 8.11, 0.84], [12.73, 13.27, 7.52], [0.13, 12.28, 4.46], [3.32, 5.88, 2.66], [0.71, 5.72, 12.37], [8.52, 10.65, 1.15], [11.52, 10.65, 10.01], [6.72, 7.38, 7.57], [0.44, 9.67, 11.8], [11.87, 11.37, 13.71], [1.57, 10.62, 7.76], [8.83, 9.16, 5.27], [3.12, 8.22, 0.06], [1.46, 1.28, 6.47], [1.44, 4.05, 9.08], [4.98, 11.6, 1.28], [9.48, 6.96, 1.59], [4.24, 10.51, 5.13], [4.2, 3.69, 12.15], [11.28, 1.34, 13.2], [8.05, 2.62, 11.99]]}}, "density": {"method": "The volume that VASP's r²SCAN+rVV10 gave after the learned potential's quench.", "known_error": "It was about 4% under the measured density in 32 chalcogenide glasses and films.", "g_per_cm3": 4.5}, "thermal_conductivity": {"method": "Calculated by the harmonic theory of Allen and Feldman, in r²SCAN+rVV10 without spin, by our plane-wave PAW DFT code. That relaxed the cell's atoms again at its volume, to 0.003 eV/Å, and found its force constants by perturbation theory, at 420 eV and Γ. They were interpolated to 4×4×4 wavevectors. The long-ranged forces of the Born charges are left out in this cell, where the filled and empty levels at that k-point, which may be a defect's, lie within 0.5 eV, and the levels there are smeared by 0.05 eV. A mode's diffusivity sums its couplings to the others by the heat flux, and we gave that sum's delta function a Gaussian's standard deviation of 0.42 meV, which is four spacings of the lower half of the modes. The modes have Bose–Einstein statistics, and the structure is frozen at every temperature. Anharmonicity, the long free paths of sound waves, any electrons' heat and a film's interfaces are left out.", "known_error": "It usually reads low, and it failed its check on changes. For about 35 chalcogenide glasses and films at room temperature, it gave a median of about 0.75 of the measured value, and 0.6 to 1.15 for eight in ten. Most bulk selenides read about 0.7, as did Ge₂Sb₂Te₅, the best-measured film, while one laboratory's films and two Te-rich glasses mostly read high. It followed the changes among bulk Ge–Ga–Se glasses, but among like tellurides it did worse than assuming none. Other temperatures are unchecked, and many such glasses soften or crystallise below 600 K.", "at_300_k_w_per_m_k": 0.177, "along_x_y_and_z_at_300_k_w_per_m_k": [0.21, 0.22, 0.1], "by_temperature_w_per_m_k": {"100 K": 0.157, "150 K": 0.168, "200 K": 0.173, "250 K": 0.175, "300 K": 0.177, "400 K": 0.178, "500 K": 0.179, "600 K": 0.179}}, "run_times": ["r²SCAN+rVV10 relaxation, perturbation theory and Allen–Feldman sums in our DFT code (100 atoms): 3,787 s on 16 vCPUs (AMD EPYC)."]}